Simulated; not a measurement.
{"formula": "Mg7Rh3", "space_group": "C2/m", "property": "relaxed structure and formation energy", "method": {"name": "r²SCAN", "program": "dft", "known_error": "On alloys and other crystals with few anions or none in our tests, it missed measured formation enthalpies by 0.05 eV per atom and volumes by 1.5% on average. Its competing phases and elements may have used any of our builds. Put on one zero, their energies agreed within 0.13 meV per atom in nine of ten, but about one magnetic run in fifty ended in another state."}, "notes": ["A learned potential took the relaxation's first steps, and DFT finished it. No distortion of lower symmetry was looked for, except any that an order of spins or orbitals brings, so the crystal may be unstable against one.", "The hull is built from a list of measured and predicted phases of these elements, in the same method. Most of those were relaxed by a learned potential and then loosely by DFT, which in a few left the potential's cell as it was.", "In our tests the cohesive energies of 22 transition metals missed by 0.4 eV per atom on average, and a compound carries its elements' errors in proportion.", "The states at the Fermi level are averaged over about 0.1 eV.", "A label such as Mg1 counts that element's sites, in the structure's order.", "The formation energy is relative to hcp Mg and fcc Rh.", "Our list of phases has no other structure of this formula, so none was compared."], "structure": {"cell": {"a": 13.939, "b": 4.416, "c": 5.601, "beta": 98.05}, "sites": [["Mg", "2a", 0, 0, 0], ["Mg", "4i", 0.2049, 0, 0.6517], ["Mg", "4i", 0.3692, 0, 0.1102], ["Mg", "4i", 0.4142, 0, 0.6368], ["Rh", "2c", 0, 0, 0.5], ["Rh", "4i", 0.1837, 0, 0.1619]], "relaxed_in": "r²SCAN", "before_relaxation": {"source": "a calculated one from the Alexandria database", "space_group": "C2/m", "cell": {"a": 14.11, "b": 4.434, "c": 5.649, "beta": 99.18}, "sites": [["Mg", "2a", 0, 0, 0], ["Mg", "4i", 0.205, 0, 0.6518], ["Mg", "4i", 0.3695, 0, 0.1109], ["Mg", "4i", 0.4139, 0, 0.6377], ["Rh", "2c", 0, 0, 0.5], ["Rh", "4i", 0.1847, 0, 0.1615]]}}, "values": {"formation_energy_eV_per_atom": -0.343, "energy_above_hull_meV_per_atom": 52, "cohesive_energy_eV_per_atom": 3.17, "band_gap_eV": 0.0, "states_at_fermi_level_per_eV_per_atom": 0.46, "unenhanced_sommerfeld_coefficient_mJ_per_K2_per_mol_of_atoms": 1.08, "density_g_per_cm3": 4.66, "volume_Å3_per_atom": 17.07, "magnetic_order": "none", "dimensions_of_bonding": 3, "is_polar": false, "nearest_neighbours_Å": {"Mg–Rh": 2.59}, "neighbours": {"Mg1": "4 Rh (2 at 2.59 and 2 at 2.80 Å) and 8 Mg (4 at 2.98 and 4 at 3.12 Å) [distorted cuboctahedron]", "Mg2": "5 Rh at 2.72 to 2.91 Å and 8 Mg at 2.85 to 3.19 Å", "Mg3": "3 Rh (1 at 2.64 and 2 at 2.73 Å) and 8 Mg at 2.81 to 3.19 Å", "Mg4": "4 Rh (2 at 2.67 and 2 at 2.91 Å) and 9 Mg at 2.81 to 3.15 Å", "Rh1": "8 Mg (4 at 2.67, 2 at 2.80 and 2 at 2.86 Å) [cube]", "Rh2": "10 Mg at 2.59 to 2.91 Å"}, "shortest_distances_of_other_pairs_Å": {"Rh–Rh": 3.39}, "lowest_mixture_of_other_formulas": [{"formula": "Mg2Rh", "space_group": "I4/mmm", "share_of_atoms": 0.83, "formation_energy_eV_per_atom": -0.429, "structure_is_from": "the Materials Project"}, {"formula": "Mg44Rh7", "space_group": "F-43m", "share_of_atoms": 0.17, "formation_energy_eV_per_atom": -0.228, "structure_is_from": "the Materials Project"}], "energy_above_that_mixture_meV_per_atom": 52}, "notes_on_the_results": {"notes": ["The relaxed crystal is itself among the listed phases, one from Alexandria.", "No lower state came from starting with parallel or opposed spins."]}, "run_times": {"relaxation_and_ground_state": ["The learned potential PET-MAD, first guess at the structure, which DFT may not use (10 atoms): 17 s on 4 vCPUs (AMD EPYC).", "r²SCAN single point, 5 runs (10 atoms): from 10 s (200 k-points, light settings) to 13 s (240 k-points, light settings) on 4 vCPUs (AMD EPYC), summing to 58 s.", "r²SCAN single point, 9 runs: from 6 s (10 atoms, 192 k-points, spin-polarised, light settings) to 12 s (20 atoms, 120 k-points, spin-polarised, light settings) on 16 vCPUs (AMD EPYC), summing to 78 s.", "r²SCAN relaxation, 2 runs (10 atoms): 10 s (240 k-points, 7 steps) and 18 s (576 k-points, 4 steps) on 16 vCPUs (AMD EPYC).", "r²SCAN single point with band energies (10 atoms, 270 k-points, bands at 341 k-points): 10 s on 16 vCPUs (AMD EPYC).", "Together these used 36 vCPU-minutes."]}}